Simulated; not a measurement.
{"formula": "LaY2", "space_group": "C2/m", "property": "orbital make-up of the electronic states", "method": {"name": "r²SCAN, with Löwdin's projections of the states", "program": "our DFT code", "known_error": "In our tests on 61 crystals, our DFT code and VASP agreed within 0.05 eV on a centre and 1 point on a share nine times in ten, but another choice of orbitals often changes a share by 10 to 60% of itself, and typically moves a centre by 0.1 eV, or by 0.3 for an early metal's d and 0.7 for a metal's p."}, "notes": ["Our DFT code projects the states on free atoms' orbitals, made orthogonal by Löwdin's method, and our own script averages over energy, so counts and shares are approximate.", "A shell's centre is the mean energy of the middle 80% of its filled states, over all its element's atoms, and its marks are the means around their 10% and 90% points. Its count includes its share of the bonds, so a formally empty shell has one too.", "Energies are from the Fermi level, and states are counted down to −12 eV, or −17 for La 5d and Y 4d. A shell may have gaps between its marks, so its centre is a mean and needn't be a level. Weight in a distant band can pull a mark far out, and the centre too.", "Densities of states are of both spins, and are converged to about 5%, except beside narrow peaks and in dips. Those at the Fermi level are averaged over about 0.1 eV, so beside a steep edge they take in its tail.", "The rest of the states lies in shells that aren't named, such as most elements' outer s, or in no orbital, as between the atoms. Most metals' empty p shells aren't projected on, so their neighbours' counts and shares take in part of that weight.", "The d shells of La and Y are wide enough to take in part of the neighbours' states, so their weight in the filled states and at the Fermi level can be too high.", "The f shell of La is empty in the free atom, so its count is mixed in from other states, and its weight in the filled states and at the Fermi level depends much on the projection.", "The remaining notes are on the crystal's structure and ground state.", "r²SCAN can give a metal moments that are too large, or that the real one lacks, and can choose the wrong order."], "values": {"filled_shells": {"La 5d": {"electrons_per_atom": 2.5, "centre_eV": -1.01, "lower_mark_eV": -2.0, "upper_mark_eV": -0.2}, "La 4f": {"electrons_per_atom": 0.1, "centre_eV": -0.59, "lower_mark_eV": -1.4, "upper_mark_eV": -0.1}, "Y 4d": {"electrons_per_atom": 1.9, "centre_eV": -0.89, "lower_mark_eV": -1.9, "upper_mark_eV": -0.2}}, "states_at_the_fermi_level_per_eV_per_atom": 0.96, "mean_states_per_eV_per_atom_in_ranges_from_the_fermi_level": {"−1.5 to 0 eV": 1.32, "−0.3 to 0 eV": 1.13, "0 to 0.3 eV": 1.11, "0 to 1.5 eV": 1.6}, "shares_at_the_fermi_level_percent": {"Y 4d": 58, "La 5d": 27, "La 4f": 3, "the rest": 12}, "states_at_the_fermi_level_per_eV_per_atom_of_its_element": {"La 5d": 0.79, "La 4f": 0.096, "Y 4d": 0.83}}, "structure": {"cell": {"a": 13.443, "b": 3.709, "c": 8.767, "beta": 103.04}, "sites": [["La", "4i", 0.0197, 0, 0.3054], ["Y", "4i", 0.2953, 0, 0.3578], ["Y", "4i", 0.3604, 0, 0.9725]], "relaxed_in": "r²SCAN", "starting_structure": "a calculated one from the Alexandria database"}, "ground_state": {"method": "r²SCAN", "program": "our DFT code", "energy_above_hull_meV_per_atom": 25, "magnetic_order": "antiferromagnetic"}, "notes_on_the_results": {"notes": ["Within 1.5 eV of the Fermi level the density of states, per eV and atom and averaged over about 0.1 eV, is highest (2.20) at +1.25 eV. Within 1.5 eV of the Fermi level it is lowest (0.86) at the lower end of that range."]}, "run_times": {"this_property": ["Our DFT code, r²SCAN single point with density of states (12 atoms, 120 k-points, 720-point k-mesh for the density of states, spin-polarised): 96 s on 16 vCPUs (AMD EPYC)."]}}